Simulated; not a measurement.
{"formula": "Mg2Rh3O8", "space_group": "C2/m", "property": "magnetic moments under pressure", "method": {"name": "r²SCAN, from cells of slightly less and more volume with the shape and atoms relaxed, at 0 K", "program": "dft", "known_error": "In our tests of r²SCAN on three strongly magnetic metals, the net moment's fall with pressure was within 12% of the measured one in two of them, but three times too small in YFe₂, and in 29 crystals whose d ln m/d ln V was 1 or more, another meta-GGA found no magnetic order in half, and typically differed by a factor of two in the rest."}, "notes": ["The remaining notes are on the crystal's structure and ground state.", "Without a U, r²SCAN can turn an insulating oxide or halide with moments into a metal.", "r²SCAN can give a metal moments that are too large, or that the real one lacks, and can choose the wrong order."], "caution": "The crystal's structure or ground state is in some doubt; see the notes after the results.", "structure": {"cell": {"a": 9.676, "b": 5.94, "c": 5.183, "beta": 100.89}, "sites": [["Mg", "4i", 0.2902, 0, 0.9195], ["Rh", "2a", 0, 0, 0], ["Rh", "4h", 0, 0.2563, 0.5], ["O", "4i", 0.1016, 0, 0.3723], ["O", "4i", 0.3943, 0, 0.6202], ["O", "8j", 0.121, 0.2298, 0.8602]], "relaxed_in": "r²SCAN", "starting_structure": "a calculated one from the Alexandria database"}, "values": {"log_moment_slope_with_log_volume": 0.42, "hydrostatic_bulk_modulus_GPa": 130}, "ground_state": {"method": "r²SCAN", "program": "dft", "energy_above_hull_meV_per_atom": 106, "magnetic_order": "antiferromagnetic", "kind_of_order_is_decided_in_this_method": false}, "notes_on_the_results": {"notes": ["With 2% less and more volume (steps of 0.02 in ln V), and the shape and atoms relaxed, in the same magnetic order, the pressure changes by +2.68 and −2.52 GPa, which is a bulk modulus of 130 GPa. Each 1% of volume changes a by 0.63%, b by 0.23% and c by 0.20%, and the angles too.", "The integral of the spin density's size, which is 0.22 μB per atom, changes by −0.87% when squeezed and by +0.81% when stretched, so d ln m/d ln V is 0.42.", "The remaining notes are on the crystal's structure and ground state.", "Another structure of this formula, one built by analogy in space group P6_3mc, lies 36 meV per atom below the crystal.", "The magnetic order is undecided, since the lowest states are too close to rank with confidence.", "The ground state leaves out spin–orbit coupling, which is strong on Rh, and can change or remove the moments, and with them the order and any gap."]}, "run_times": {"this_property": ["r²SCAN relaxation in a fixed cell, 7 runs (26 atoms, 320 k-points, spin-polarised): from 33 s (3 steps) to 2.3 min (5 steps) on 16 vCPUs, summing to 8.1 min."]}}